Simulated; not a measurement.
{"formula": "Pt12Zn3Ga", "space_group": "P4/mmm", "property": "Bader charges", "method": {"name": "r²SCAN, with Bader's analysis of the density", "program": "our DFT code", "known_error": "In our tests on over 100 crystals, our DFT code's and VASP's mean charges of an element differed by 0.01 e in the median, and by about 0.3 e at most, in perchlorates, where our DFT code's match a calculation with all the electrons."}, "notes": ["Sites are numbered by element in the order of the structure's list, and are given only where an element's atoms differ by 0.05 e or more.", "A Bader charge is not an oxidation state: in a salt it's usually smaller, and in an alloy it also counts how the atoms share the space.", "Our own script averages the atoms' charges, and gives any maximum of the density on a bond between two like atoms of a non-metal or metalloid to those atoms.", "Electrons between the atoms, as in an electride, count as an atom's unless the density has a maximum there.", "The values leave out spin–orbit coupling."], "structure": {"cell": {"a": 3.9, "c": 15.584}, "sites": [["Pt", "1a", 0, 0, 0], ["Pt", "1b", 0, 0, 0.5], ["Pt", "2g", 0, 0, 0.25], ["Pt", "4i", 0, 0.5, 0.1249], ["Pt", "4i", 0, 0.5, 0.3748], ["Zn", "1c", 0.5, 0.5, 0], ["Zn", "2h", 0.5, 0.5, 0.2495], ["Ga", "1d", 0.5, 0.5, 0.5]], "relaxed_in": "r²SCAN", "starting_structure": "a calculated one from the Alexandria database"}, "values": {"mean_charges_e": {"Pt": -0.29, "Zn": 0.81, "Ga": 1.01}, "charges_of_unlike_sites_e": {"Pt1": -0.27, "Pt2": -0.34, "Pt3": -0.27, "Pt4": -0.27, "Pt5": -0.3}, "mean_basin_volumes_Å3": {"Pt": 16.5, "Zn": 9.7, "Ga": 10.2}}, "ground_state": {"method": "r²SCAN", "program": "our DFT code", "energy_above_hull_meV_per_atom": 8, "magnetic_order": "none"}, "run_times": {"this_property": ["Our DFT code, r²SCAN single point with Bader charges (16 atoms, 864 k-points): 37 s on 16 vCPUs (Intel Xeon)."]}}